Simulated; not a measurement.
{"formula": "MoRhPt2", "space_group": "Pmm2", "property": "relaxed structure and formation energy", "method": {"name": "r²SCAN", "program": "dft", "known_error": "On alloys and other crystals with few anions or none in our tests, it missed measured formation enthalpies by 0.05 eV per atom and volumes by 1.5% on average. Its competing phases and elements may have used any of our builds. Put on one zero, their energies agreed within 0.13 meV per atom in nine of ten, but about one magnetic run in fifty ended in another state."}, "notes": ["A learned potential took the relaxation's first steps, and DFT finished it. No distortion of lower symmetry was looked for, except any that an order of spins or orbitals brings, so the crystal may be unstable against one.", "The values with spin–orbit coupling rest on a further run, with no atom moved. All the others leave it out.", "The hull is built from a list of measured and predicted phases of these elements, in the same method. Most of those were relaxed by a learned potential and then loosely by DFT, which in a few left the potential's cell as it was.", "In our tests the cohesive energies of 22 transition metals missed by 0.4 eV per atom on average, and a compound carries its elements' errors in proportion.", "The states at the Fermi level are averaged over about 0.1 eV.", "A label such as Pt1 counts that element's sites, in the structure's order.", "The formation energy is relative to bcc Mo, fcc Rh and fcc Pt.", "Our list of phases has no other structure of this formula, so none was compared."], "structure": {"cell": {"a": 2.737, "b": 3.914, "c": 5.538}, "sites": [["Mo", "1a", 0, 0, 0], ["Rh", "1d", 0.5, 0.5, 0.2318], ["Pt", "1a", 0, 0, 0.4864], ["Pt", "1d", 0.5, 0.5, 0.7479]], "relaxed_in": "r²SCAN", "before_relaxation": {"source": "a calculated one from the Alexandria database", "space_group": "Pmm2", "cell": {"a": 2.76, "b": 3.956, "c": 5.561}, "sites": [["Mo", "1a", 0, 0, 0], ["Rh", "1d", 0.5, 0.5, 0.234], ["Pt", "1a", 0, 0, 0.489], ["Pt", "1d", 0.5, 0.5, 0.7491]]}}, "values": {"formation_energy_eV_per_atom": -0.257, "energy_above_hull_meV_per_atom": 59, "cohesive_energy_eV_per_atom": 5.86, "band_gap_eV": 0.0, "states_at_fermi_level_per_eV_per_atom": 0.7, "unenhanced_sommerfeld_coefficient_mJ_per_K2_per_mol_of_atoms": 1.65, "density_g_per_cm3": 16.49, "volume_Å3_per_atom": 14.83, "magnetic_order": "none", "formation_energy_with_spin_orbit_eV_per_atom": -0.247, "band_gap_with_spin_orbit_eV": 0.0, "states_at_fermi_level_with_spin_orbit_per_eV_per_atom": 0.76, "dimensions_of_bonding": 3, "is_polar": true, "nearest_neighbours_Å": {"Rh–Pt": 2.68, "Mo–Pt": 2.69}, "neighbours": {"Mo": "6 Pt (1 at 2.69, 4 at 2.77 and 1 at 2.84 Å), 4 Rh at 2.71 Å and 2 Mo at 2.74 Å [cuboctahedron]", "Rh": "6 Pt (1 at 2.68, 4 at 2.77 and 1 at 2.86 Å), 4 Mo at 2.71 Å and 2 Rh at 2.74 Å [cuboctahedron]", "Pt1": "2 Mo at 2.69 and 2.84 Å, 6 Pt (2 at 2.74 and 4 at 2.79 Å) and 4 Rh at 2.77 Å [cuboctahedron]", "Pt2": "2 Rh at 2.68 and 2.86 Å, 6 Pt (2 at 2.74 and 4 at 2.79 Å) and 4 Mo at 2.77 Å [cuboctahedron]"}, "lowest_mixture_of_other_formulas": [{"formula": "MoPt2", "space_group": "Immm", "share_of_atoms": 0.625, "formation_energy_eV_per_atom": -0.387, "structure_is_from": "the Materials Project"}, {"formula": "MoRh6Pt2", "space_group": "Fmm2", "share_of_atoms": 0.375, "formation_energy_eV_per_atom": -0.197, "structure_is_from": "our own calculations"}], "energy_above_that_mixture_meV_per_atom": 59}, "notes_on_the_results": {"notes": ["No lower state came from starting with parallel or opposed spins."]}, "run_times": {"relaxation_and_ground_state": ["The learned potential PET-MAD, first guess at the structure, which DFT may not use (4 atoms): 11 s on 4 vCPUs (AMD EPYC).", "r²SCAN single point, 11 runs: from 9 s (4 atoms, 600 k-points, light settings) to 37 s (8 atoms, 300 k-points, spin-polarised, light settings) on 4 vCPUs (Intel Xeon), summing to 3.9 min.", "r²SCAN relaxation (4 atoms, 600 k-points, 5 steps): 19 s on 4 vCPUs (Intel Xeon).", "r²SCAN relaxation (4 atoms, 3,564 k-points, 6 steps): 31 s on 16 vCPUs (Intel Xeon).", "r²SCAN single point with band energies (4 atoms, 700 k-points, bands at 551 k-points): 27 s on 4 vCPUs (Intel Xeon).", "r²SCAN single point with density of states (4 atoms, 2,592 k-points): 37 s on 4 vCPUs (Intel Xeon).", "r²SCAN+SOC single point with density of states (4 atoms, 2,592 k-points): 22 s on 16 vCPUs (AMD EPYC).", "Together these used 36 vCPU-minutes."]}}